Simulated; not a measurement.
{"formula": "Cs3RbCu2F9", "space_group": "P-3m1", "property": "electric field gradients and quadrupole couplings", "method": {"name": "r²SCAN", "program": "dft", "known_error": "In our tests on 74 crystals, none a known magnet or with a U, 83 quadrupole couplings lay typically 10% from the measured ones, but small ones can be far off, and in four salts with nearly degenerate d orbitals Fe's Mössbauer splittings were mostly 1.6 to 3 times too large."}, "notes": ["The gradients are for atoms at rest. Vzz is the tensor's principal value of largest size. A coupling is the size of eQVzz/h, for the isotope's tabulated quadrupole moment Q (Stone, IAEA, INDC(NDS)-0833, 2021). A site's number counts its element's sites in the structure's order.", "The remaining notes are on the crystal's structure and ground state.", "r²SCAN can choose the wrong magnetic order, or give one to a crystal that really has none."], "caution": "Some of these results are doubtful; see the notes after them.", "values": {"sites": {"Cs1": {"Vzz_1e21_V_per_m2": 1.74, "asymmetry": 0.86, "isotope": "133Cs", "quadrupole_coupling_size_MHz": 0.144, "highest_NQR_line_MHz": 0.028}, "Cs2": {"Vzz_1e21_V_per_m2": 2.26, "asymmetry": 0.9, "isotope": "133Cs", "quadrupole_coupling_size_MHz": 0.188, "highest_NQR_line_MHz": 0.037}, "Rb": {"Vzz_1e21_V_per_m2": -5.21, "asymmetry": 0.27, "isotope": "87Rb", "quadrupole_coupling_size_MHz": 16.8, "highest_NQR_line_MHz": 8.51}, "Cu": {"Vzz_1e21_V_per_m2": -13.4, "asymmetry": 0.05, "Vzz_axis": "towards a neighbouring F", "isotope": "63Cu", "quadrupole_coupling_size_MHz": 71.1, "highest_NQR_line_MHz": 35.6}, "F1": {"Vzz_1e21_V_per_m2": 15.7, "asymmetry": 0.05}, "F2": {"Vzz_1e21_V_per_m2": 12.5, "asymmetry": 0.02}}}, "structure": {"cell": {"a": 6.173, "c": 7.857}, "sites": [["Cs", "1a", 0, 0, 0], ["Cs", "2d", "1/3", "2/3", 0.3322], ["Rb", "1b", 0, 0, 0.5], ["Cu", "2d", "1/3", "2/3", 0.8599], ["F", "3e", 0.5, 0, 0], ["F", "6i", 0.1889, 0.8111, 0.7174]], "relaxed_in": "r²SCAN", "starting_structure": "a calculated one from the Alexandria database"}, "ground_state": {"method": "r²SCAN", "program": "dft", "energy_above_hull_meV_per_atom": 47, "magnetic_order": "antiferromagnetic"}, "notes_on_the_results": {"notes": ["By Löwdin's projections, Cu's d orbitals hold 8.99 electrons, and dxy + dx²−y² − (dxz + dyz)/2 − dz² is −0.35, with z along the axis of Vzz. These counts move charge from anions to cations, so they compare only between sites with like neighbours, and to about 0.03 electron. A positive imbalance makes Vzz more positive, but uneven p orbitals, which aren't counted, often outweigh it.", "The gradients are those of the magnetic state, whose order, uneven filling of the orbitals or slight distortion can give a site a gradient or an asymmetry that the structure's symmetry forbids. Where it makes a site's atoms differ, the largest is given. Vzz runs from +15.1 to +15.7 at F1 and from +8.3 to +12.5 at F2. An NQR line leaves out the hyperfine field of that order, which would split it.", "Where the asymmetry is near 1, Vzz's sign and axis say little.", "The remaining notes are on the crystal's structure and ground state.", "In its magnetic order, a distortion strains the crystal by up to 2.2% and shifts atoms by up to 0.06 Å, which is averaged out in the structure that is given.", "Without a U, the gap in r²SCAN of a compound with moments on an open d shell can be several times too narrow."]}, "run_times": {"this_property": ["r²SCAN single point with electric field gradients (30 atoms, 72 k-points, spin-polarised): 1.7 min on 16 vCPUs (Intel Xeon).", "r²SCAN single point (30 atoms, 72 k-points, spin-polarised): 71 s on 16 vCPUs (Intel Xeon).", "Together these used 46 vCPU-minutes."]}}